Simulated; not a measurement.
{"formula": "SrLaAgSe2S", "space_group": "Cmcm", "property": "electronic permittivity and Born charges", "method": {"name": "HSE06 perturbation theory, with the ions held, on the structure from r²SCAN+rVV10", "program": "dft", "known_error": "In our tests of HSE06 on 19 crystals without moments, the electronic permittivity was typically 2% from the measured one, and at worst 35% too low."}, "notes": ["The indices and the reflectance, at normal incidence, hold well below the gap and above the vibrations, and the polarisability is by Clausius and Mossotti's relation. A single permittivity is a mean over directions, and the single index and the reflectance follow from the mean electronic permittivity. The principal indices are listed lowest first, and the birefringence is their spread.", "Tensors have x along a and y in the plane of a and b, and a Born tensor is that of the atom at its site's listed position, with a row for each direction of the field.", "The structure's stability wasn't tested in HSE06.", "The remaining notes are on the crystal's structure and ground state.", "r²SCAN+rVV10 puts Cu's and Ag's filled d levels too high, so such a compound's gap is typically 0.6 to 1.1 eV too narrow, and can close."], "caution": "Some of these results are doubtful; see the notes after them.", "structure": {"cell": {"a": 4.251, "b": 13.63, "c": 10.77}, "sites": [["Ag", "4c", 0, 0.4772, 0.25], ["Sr", "4c", 0, 0.7426, 0.25], ["La", "4a", 0, 0, 0], ["Se", "8f", 0, 0.352, 0.065], ["S", "4c", 0, 0.0852, 0.25]], "relaxed_in": "r²SCAN+rVV10", "starting_structure": "a calculated one from the Open Quantum Materials Database"}, "values": {"electronic_permittivity": 6.13, "refractive_index": 2.48, "principal_refractive_indices": [2.426, 2.476, 2.523], "birefringence": 0.097, "reflectance_below_the_gap": 0.18, "electronic_polarisability_Å3_per_formula_unit": 23.5, "electronic_permittivity_tensor": [[6.36, 0, 0], [0, 5.89, 0], [0, 0, 6.13]], "born_charges_e": [{"site": "Ag", "mean": 0.59, "tensor": [[0.66, 0, 0], [0, 0.66, 0], [0, 0, 0.45]]}, {"site": "Sr", "mean": 2.84, "tensor": [[2.68, 0, 0], [0, 3.17, 0], [0, 0, 2.66]]}, {"site": "La", "mean": 3.84, "tensor": [[4.46, 0, 0], [0, 2.8, -0.34], [0, -0.26, 4.25]]}, {"site": "Se", "mean": -2.37, "tensor": [[-2.7, 0, 0], [0, -2.24, 0.25], [0, 0.42, -2.16]]}, {"site": "S", "mean": -2.53, "tensor": [[-2.39, 0, 0], [0, -2.15, 0], [0, 0, -3.04]]}]}, "ground_state": {"method": "r²SCAN+rVV10", "program": "dft", "energy_above_hull_meV_per_atom": 26, "magnetic_order": "none"}, "notes_on_the_results": {"notes": ["Those differ slightly, which adds to the error of any difference between the runs, and can by itself fail a check.", "The field's k-mesh was a little too coarse. So HSE06's response is corrected by two thirds of the change that r²SCAN shows from that mesh to a converged one, since HSE06's electronic permittivity changed by about that share in our tests. Uncorrected, the mean electronic permittivity is 6.01."]}, "run_times": {"this_property": ["HSE06 single point (12 atoms, 16 k-points): 19 s on 16 vCPUs (AMD EPYC).", "HSE06 DFPT permittivity and Born charges with their ground state (12 atoms, 16 k-points): 14 min on 16 vCPUs (AMD EPYC).", "r²SCAN DFPT permittivity and Born charges with their ground state (12 atoms, 16 k-points): 3.3 min on 4 vCPUs (AMD EPYC).", "r²SCAN DFPT permittivity and Born charges with their ground state (12 atoms, 81 k-points, further k-points of its own for the field's response): 35 s on 16 vCPUs (AMD EPYC).", "Together these used 4.3 vCPU-hours."]}}